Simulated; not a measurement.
{"series": "OH* → H* + O* on Rh(211)", "what_changes": "the layer that covers the face", "about": "These values are gathered from the members' own records, and the series may have further members that aren't given here. A pair of members is compared in the methods that have both. The methods disagree on it if two put it in opposite orders, each by more than any stated margin, and it's otherwise too close to tell if one is within that margin. Signs are counted likewise. A percentage is null where the mean size is within the margin. Agreement between methods doesn't show that they're right.", "quantities": [{"quantity": "the top above the reactants, in eV", "methods_and_checks": ["Plane-wave PAW DFT. rev-vdW-DF2 made the structures and vibrations, from starts that learned potentials proposed, and r²SCAN+rVV10, optB88-vdW and RPBE are single points on those structures. optB88-vdW is close kin to rev-vdW-DF2, so their agreement shows little. RPBE has no dispersion, so it binds large fragments too weakly, to the slab and to each other. A star marks what is adsorbed. Energies are electronic, with no zero-point energy unless they say so. PET-MAD ran with D3 dispersion. A covered cell keeps its whole layer, and no barrier to getting through that is counted. Against 15 barriers of small molecules on Ru, Rh, Ir and NiAl, derived from measurements (three are those of functionals that match molecular beams, one of them RPBE), the mean absolute error was 0.41 eV (46% of the mean size) in rev-vdW-DF2, 0.50 (55%) in r²SCAN+rVV10, 0.35 (39%) in optB88-vdW and 0.16 (18%) in RPBE. On average rev-vdW-DF2 put the 7 from the gas 0.56 eV (77%) too low, the 5 splittings on the surface 0.29 eV (31%) too low and the 3 recombinations 0.28 eV (22%) too high. In rev-vdW-DF2, 29 differences between them of over 0.2 eV (0.87 on average) were 58% off, and 86% had the right sign. So rev-vdW-DF2 missed our pass mark (0.2 eV and 25%, with differences under 50% off and 85% right in sign). RPBE met it. Trends between faces are barely tested. No measured case had a halogen, a precursor or a large ligand, or was on Mo or a silicide. That check is of clean faces. Among spectators only two values were checked, water's binding among O on Ru and CO's barrier to burning among O on Rh (with 0.44 of a layer, against the measured 0.5), and the mean absolute error was 0.18 eV (20% of the mean size) in rev-vdW-DF2, 0.33 (37%) in r²SCAN+rVV10, 0.18 (21%) in optB88-vdW and 0.27 (30%) in RPBE. These are too few for a pass."], "members": [{"member": "none", "rev-vdW-DF2": 0.94, "r²SCAN+rVV10": 0.99, "optB88-vdW": 1.01, "RPBE": 1.09}, {"member": "C*, 8 in the cell, or 7.5 a nm²", "note": "Its own record lists doubts.", "rev-vdW-DF2": 1.21, "r²SCAN+rVV10": 1.35, "optB88-vdW": 1.32, "RPBE": 1.4}, {"member": "O*, 8 in the cell, or 7.5 a nm²", "rev-vdW-DF2": 1.22, "r²SCAN+rVV10": 1.36, "optB88-vdW": 1.29, "RPBE": 1.25}], "agreement": {"margin": 0.05, "all methods but RPBE": {"on_each_member's_sign": {"agree": 3, "disagree": 0}, "on_each_pair's_order": {"agree": 2, "disagree": 0, "too_close_to_tell": 1}}, "all methods": {"on_each_member's_sign": {"agree": 3, "disagree": 0}, "on_each_pair's_order": {"agree": 2, "disagree": 0, "too_close_to_tell": 1}}, "r²SCAN+rVV10 against rev-vdW-DF2": {"on_each_member's_sign": {"agree": 3, "disagree": 0}, "on_each_pair's_order": {"agree": 2, "disagree": 0, "too_close_to_tell": 1}, "mean_difference": 0.11, "mean_absolute_difference_as_percent_of_the_mean_size": 9.8, "mean_absolute_difference_in_changes_between_members_as_percent_of_their_mean_size": 32.1}, "optB88-vdW against rev-vdW-DF2": {"on_each_member's_sign": {"agree": 3, "disagree": 0}, "on_each_pair's_order": {"agree": 2, "disagree": 0, "too_close_to_tell": 1}, "mean_difference": 0.0833, "mean_absolute_difference_as_percent_of_the_mean_size": 7.4, "mean_absolute_difference_in_changes_between_members_as_percent_of_their_mean_size": 14.3}, "RPBE against rev-vdW-DF2": {"on_each_member's_sign": {"agree": 3, "disagree": 0}, "on_each_pair's_order": {"agree": 2, "disagree": 0, "too_close_to_tell": 1}, "mean_difference": 0.123, "mean_absolute_difference_as_percent_of_the_mean_size": 11.0, "mean_absolute_difference_in_changes_between_members_as_percent_of_their_mean_size": 57.1}}}]}